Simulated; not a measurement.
{"formula": "Cu3MgCo4O12", "space_group": "Im-3", "property": "magnetic ground state among collinear orders", "method": {"name": "r²SCAN+U (U = 2.3 eV on Co)", "program": "dft", "known_error": "On oxides and halides with a U in our tests, it told rightly whether a magnet has a net moment or is an antiferromagnet in 158 of 184, missed measured ordered moments by 0.3 μB on average, and gave an order to 10 of 11 that really have none. Its competing phases and elements may have used any of our builds. Put on one zero, their energies agreed within 0.13 meV per atom in nine of ten, but about one magnetic run in fifty ended in another state."}, "notes": ["The moments are spins alone, and a site's is that within a sphere whose radius is about 0.4 of its atom's shortest bond.", "r²SCAN binds monovalent Cu in oxides too weakly against divalent Cu and the metal, by about 0.1 eV for each Cu atom in our test against measurement. So it makes Cu₂O unstable against CuO and Cu, though the real one is stable."], "caution": "Some of these results are doubtful; see the notes after them.", "values": {"magnetic_order": "ferromagnetic", "kind_of_order_is_decided_in_this_method": true, "net_moment_μB_per_formula_unit": 0.39, "magnetisation_T": 0.026, "site_moments_μB": {"Co": 0.03, "O": [0.05, -0.04]}, "spin_polarisation_at_fermi_level_percent": -32, "list_of_orders": [{"order": "parallel spins", "energy_meV_per_magnetic_atom": 0}, {"order": "no moments", "energy_meV_per_magnetic_atom": 8.7}, {"order": "parallel spins (1.6 μB on only 3/4 of the Co)", "energy_meV_per_magnetic_atom": 131}, {"order": "parallel spins (1.7 μB on Co)", "energy_meV_per_magnetic_atom": 146}, {"order": "spins opposed in all of the Co–Co pairs at 3.52 Å and none at 4.98 Å (1.6 μB on Co)", "energy_meV_per_magnetic_atom": 444}]}, "structure": {"cell": {"a": 7.043}, "sites": [["Cu", "6b", 0, 0.5, 0.5], ["Mg", "2a", 0, 0, 0], ["Co", "8c", 0.25, 0.25, 0.25], ["O", "24g", 0, 0.1725, 0.3054]], "relaxed_in": "r²SCAN+U (U = 2.3 eV on Co)", "starting_structure": "a calculated one from the Alexandria database"}, "ground_state": {"method": "r²SCAN+U", "program": "dft", "energy_above_hull_meV_per_atom": 97}, "notes_on_the_results": {"notes": ["By their coarse meshes of k-points, the list's energies can be several meV off.", "The polarisation is averaged over about 0.1 eV, and is negative since it favours the minority spin.", "One compound that might be among its lowest competing phases, Cu₅Co₁₉O₃₂ (structure by analogy, space group R3m, with 56 atoms in its primitive cell), went uncalculated, so the energy above the hull may be too low.", "This is the lowest state found from 15 collinear starts. The list's distances and energies, per Co, are from rougher runs with fewer k-points, on the structure relaxed from parallel spins. With the two compared states relaxed and with the full k-points, the best other state lies 7.2 meV per Co higher. The list leaves out further states, from +185 up.", "A run that starts from free atoms' orbitals, with high parallel spins, ends instead in another metallic state with moments of 1.7 μB. That lies 21 meV per atom above the lowest state that a search of the orbitals finds, with both on a starting guess that a learned potential had relaxed and DFT hadn't.", "The ground state's Fermi level lies about 0.3 eV below a gap of about 0.5 eV, with 1 hole between them for every 20 atoms. It isn't a half-metal: the majority spin has a gap of 0.64 eV, but the Fermi level lies 0.26 eV below it.", "The crystal comes out as a metal with its U, which suits insulators: a U favours moments, and an order of charges or orbitals that would open a gap can be missed."]}}